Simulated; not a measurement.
{"formula": "WTe2", "space_group": "P-6m2", "property": "Pockels effect", "method": {"name": "r²SCAN perturbation theory for χ⁽²⁾, the Raman tensors and the Born charges, and r²SCAN+rVV10 finite displacements for the vibrations at Γ, in a clamped cell at 0 K and at low optical frequency", "program": "The DFT code, with our own scripts for combining those by Veithen, Gonze and Ghosez's formula", "known_error": "In our tests on three crystals whose gaps in r²SCAN are under 1.5 eV, CdSe's r was 0.9 times the measured one, GaAs's 1.4 times, and CuCl's had the wrong sign."}, "notes": ["r is in Voigt's notation, with x along a and z along c. Symmetry gives the entries that aren't listed, and all change sign in the inverted crystal.", "Each largest value is over all polarisations of the light and directions of the field. The field's sense, which isn't given, is the one that makes r positive, and its parts' signs follow that.", "A field E changes the refractive index n by −n³rE/2.", "The values leave out spin–orbit coupling.", "The remaining notes are on the crystal's structure and ground state.", "Without spin–orbit coupling, a narrow gap in r²SCAN+rVV10 of a compound of Sb, Te, Hg or Tl can be too wide as well as too narrow.", "With spin–orbit coupling a gap in r²SCAN+rVV10 is usually too narrow, so it needn't be nearer the real one than the gap without."], "caution": "Some of these results are doubtful; see the notes after them.", "structure": {"cell": {"a": 3.538, "c": 22.061}, "sites": [["W", "1a", 0, 0, 0], ["W", "2h", "1/3", "2/3", 0.3222], ["Te", "2g", 0, 0, 0.2406], ["Te", "2g", 0, 0, 0.4038], ["Te", "2h", "1/3", "2/3", 0.0816]], "relaxed_in": "r²SCAN+rVV10", "starting_structure": "a calculated one from the Alexandria database"}, "values": {"largest_r_pm_per_V": 0.12, "largest_n3r_pm_per_V": 8.68, "largest_n3r_over_the_permittivity_along_the_field_pm_per_V": 0.5, "of_the_largest_r": {"light_polarised": "along a", "field": "at θ = 90° from z and φ = 90° from x", "electrons_part_pm_per_V": 0.1, "ions_part_pm_per_V": 0.03, "clamped_permittivity_along_the_field": 17.9, "vibrations_that_give_most": [{"frequency_cm-1": 200, "part_pm_per_V": 0.06, "kinetic_energy": "58% on W and 42% on Te"}, {"frequency_cm-1": 200, "part_pm_per_V": -0.03, "kinetic_energy": "58% on W and 42% on Te"}]}, "of_the_largest_n3r_over_the_permittivity": {"light_polarised": "along a", "field": "at θ = 51° from z and φ = −90° from x", "refractive_index": 4.119, "r_pm_per_V": 0.1, "electrons_part_pm_per_V": 0.08, "ions_part_pm_per_V": 0.02, "clamped_permittivity_along_the_field": 13.5, "vibrations_that_give_most": [{"frequency_cm-1": 200, "part_pm_per_V": 0.05, "kinetic_energy": "58% on W and 42% on Te"}, {"frequency_cm-1": 200, "part_pm_per_V": -0.02, "kinetic_energy": "58% on W and 42% on Te"}]}, "r_pm_per_V": {"r22": -0.12}, "electrons_parts_pm_per_V": {"r22": -0.1}, "ions_parts_pm_per_V": {"r22": -0.03}, "refractive_indices_for_light_polarised": {"across c": 4.119, "along c": 2.583}}, "ground_state": {"method": "r²SCAN+rVV10", "program": "dft", "energy_above_hull_meV_per_atom": 42, "magnetic_order": "none"}, "notes_on_the_results": {"notes": ["The electrons' response keeps r²SCAN's own gap, which is about 1.1 eV on its k-mesh, though a mesh can miss the band edges. The cell is clamped, as above its acoustic resonances, so the part that a piezoelectric strain adds is left out.", "The product n³r is largest for about the same light and field as r.", "The k-points, the basis and the real-space grids leave an error of up to about 6% of the largest entry of χ⁽²⁾ or of the Raman tensors. That is the program's own bound, whose part from the k-points was 2 to 25 times the true error in our tests.", "The remaining notes are on the crystal's structure and ground state.", "In a separate calculation of its elastic constants at 0 K, a strain lowered the structure's energy, so it came out mechanically unstable. These values are for it undistorted.", "The crystal lies 42 meV per atom above another structure of this formula, one from the Materials Project in space group Pmn2_1."]}, "run_times": {"this_property": ["r²SCAN DFPT Raman tensors and χ⁽²⁾ with their ground state, 2 runs (9 atoms): 23 min (49 k-points, 288-point k-mesh for the field's response in a reduced basis) and 2.2 h (162 k-points, 1,936-point k-mesh for the field's response in a reduced basis) on 16 vCPUs (Intel Xeon).", "r²SCAN+rVV10 finite-difference Γ-point phonons with their ground state (9 atoms, 162 k-points): 2.4 min on 16 vCPUs (AMD EPYC).", "r²SCAN DFPT permittivity and Born charges with their ground state (9 atoms, 162 k-points, 1,936-point k-mesh for the field's response in a reduced basis): 6.2 min on 16 vCPUs (AMD EPYC).", "Together these used 43 vCPU-hours."]}}